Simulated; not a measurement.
{"formula": "MgO", "crystal": "MgO", "space_group": "Fm-3m", "property": "how much a point defect lowers the lattice thermal conductivity", "of": {"defect": "Zn on Mg's site", "site": "4a (0, 0, 0)", "charge": 0, "unpaired_electrons": 0, "guest's_distance_from_that_site_in_r²SCAN_Å": 0.0, "masses_amu": {"Zn": 65.4, "Mg": 24.3}, "1e20_per_cm3_as_percent_of_the_atoms": 0.092}, "series": ["Defects on Mg's site in MgO, at a charge of 0, as scatterers of heat", "Zn on Mg's site in MgO, at each charge, as a scatterer of heat", "Zn on Mg's site in different crystals, at a charge of 0, as a scatterer of heat"], "method": {"programs": "VASP 6.6.1 for the forces, phono3py 4.13 for three-phonon scattering and the Boltzmann equation, FourPhonon 1.3 for four-phonon scattering, and our own scripts for the sum over the three lowest branches, isotope scattering (by Tamura's formula), relaxations, force constants and T-matrix", "steps": ["The defect's spin and starting structure were taken from a separate search of ours in VASP, among several structures. By that search's energies in r²SCAN, set against HSE06's band edges, this is its stable charge for Fermi levels from 0.94 to 6.54 eV above the valence-band top, in a gap of 6.54 eV.", "It was relaxed in r²SCAN in supercells of 64 and 216 sites, and from r²SCAN's structure in HSE06 and in PBEsol in 64, each at that method's own lattice constants. Since one k-point can distort a defect in the small supercell, r²SCAN relaxed it there with 4 symmetric ones, and the force that one alone then leaves was taken out of the other two methods' relaxations. Its distances and stretching constants are given for the large supercell in r²SCAN, and for the small one in the other two.", "In each of those, force constants were calculated for the guest and its first neighbours, and for any far-moved or spin-bearing atoms and their neighbours, by moves of ±0.02 Å, with symmetry used for equivalent atoms. In r²SCAN's small supercell that was done for the nearest 19 atoms, out to about the second neighbours, and every method takes the outer ones' part from there. HSE06 and PBEsol take the change from the small supercell to the large one from r²SCAN. Further out, to about 8 Å, the change in the force constants comes from the defect's strain and the pure crystal's third-order constants.", "Each phonon's rate of scattering is the T-matrix's, which holds to all orders for one defect in an endless crystal (after Mingo and others, 2010). It's averaged over the defect's orientations, multiplied by the concentration, and added to the phonon's other rates. A rate that is given for a frequency is a weighted mean over the phonons within about 12% of it, each scaled to it as the fourth power (or within about 20% and as the square, for the pure crystal's). So near a sharp resonance it can be far from the rate at that very frequency. Mass and bonds interfere, so their separate parts don't add up to the whole. A resonance here is a frequency at which one scattering channel's phase shift rises through an odd multiple of π/2, where that channel scatters as strongly as it can. It may be sharp or very broad, and is counted only if the shift goes on by at least 0.1π before it falls back. The shifts are found with the crystal's spectrum smoothed over about 0.2% of its highest frequency, so a resonance that needs a sharper feature of that spectrum, such as a flat band's edge, isn't counted. In 200 tests on coarser grids of frequencies and wavevectors, 96% gave the same result within 3%. In the others the lowest resonance moved by up to 60%, or was found on only one grid.", "The pure crystal was relaxed in each method, at 0 K and with no thermal expansion. HSE06's was relaxed in r²SCAN with the hybrid's change in the forces and stress added, as found in a supercell of 64 atoms.", "Its harmonic force constants come from moving each atom by ±0.02 Å, in r²SCAN in a supercell of 216 atoms. HSE06's and PBEsol's are those, plus the method's own difference from r²SCAN in 64 atoms. Each supercell has one k-point, away from Γ, and a cutoff of 420 eV. The dipoles' long-range part has VASP's Born charges in PBEsol, and the electronic permittivity in r²SCAN from our DFT code. It's multiplied by 1.01 in HSE06 and 0.92 in PBEsol, as fitted to their distant force constants.", "Its third- and fourth-order constants were fitted to the forces in small, randomly shaken supercells, in r²SCAN and in PBEsol. HSE06 has no fit of its own. It takes r²SCAN's, with the third order multiplied by 0.98, the ratio of the two methods' cubic forces in one shaken supercell.", "The conductivity is the lattice's alone, with three-phonon, four-phonon and natural isotope scattering, and is a mean over directions unless one is named. Relaxation times were summed over a mesh of 29,791 wavevectors, except in the three lowest branches, which our own script summed over 6,000 distinct ones that crowd towards Γ. There the three- and four-phonon rates are interpolated, with the three-phonon ones near Γ calculated on meshes two and four times as fine. For longer waves than were calculated, both are taken to fall as the square of the frequency. What the full solution of the Boltzmann equation adds to the relaxation times' result was taken from a mesh of 9,261 wavevectors, and the tunnelling between branches was added."], "known_error": "This method missed our pass mark against measurements at 300 K. For 11 impurities that give few free carriers, r²SCAN's added thermal resistivity is typically off by a factor of 1.6, either way, where the mark was 1.5. The worst three are off by 2.5 to 3, and the conductivity itself typically by 22%. Of 21 pairs of their samples that differ clearly, 15 are in the right order. A twelfth impurity gave no result. No oxide is in that check. The change in the force constants is cut off beyond the nearest atoms, in every method alike. Against r²SCAN's own forces for a frozen sound wave, on ten dopants, that put the bonds' part of the scattering off by about 10% in the middle of the acoustic band, and by a typical factor of 1.5 (2.7 at worst) at the lowest frequencies tested, either way. Against published calculations of 12 defects, r²SCAN's added resistivity is within 40% for nine. For three shallow dopants it's about two to four times smaller than theirs, which we haven't explained."}, "results": {"r²SCAN": {"mean_conductivity_at_300_K_W_per_m_K": {"pure": 50.4, "1e17 per cm³": 50.3, "1e18 per cm³": 50.2, "1e19 per cm³": 49.0, "1e20 per cm³": 42.6, "1e21 per cm³": 25.7}, "defects_per_cm3_that_lower_it_by": {"a tenth": 5.2e+19, "half": "over 1e21"}, "with_1e20_defects_per_cm3": {"fall_at_300_K_percent": 15, "added_thermal_resistivity_at_300_K_m_K_per_kW": 3.6, "conductivity_at_300_K_with_part_of_the_scattering_W_per_m_K": {"the change of mass alone": 42.7, "the change of the bonds alone": 49.1}, "other_conductivities_W_per_m_K": {"at 200 K": {"pure": 81.8, "with_defects": 62.5}, "at 400 K": {"pure": 36.0, "with_defects": 31.9}, "at 600 K": {"pure": 22.3, "with_defects": 20.6}, "with boundaries that limit free paths to 20 nm, at 300 K": {"pure": 19.7, "with_defects": 18.2}, "with boundaries that limit free paths to 100 nm, at 300 K": {"pure": 32.9, "with_defects": 28.6}, "with boundaries that limit free paths to 1000 nm, at 300 K": {"pure": 44.2, "with_defects": 37.1}}, "below_which_half_of_the_heat_is_carried_by_relaxation_times_at_300_K": {"frequency_THz": {"pure": 6.9}, "free_path_nm": {"pure": 33}}, "mean_scattering_rates_of_phonons_at_300_K_per_ns": {"2 THz": {"by_the_defects": 0.37, "by_their_mass_alone": 0.31, "by_their_bonds_alone": 0.018, "in_the_pure_crystal": 55}, "3 THz": {"by_the_defects": 3.2, "by_their_mass_alone": 2.3, "by_their_bonds_alone": 0.089, "in_the_pure_crystal": 140}, "4 THz": {"by_the_defects": 29, "by_their_mass_alone": 14, "by_their_bonds_alone": 0.28, "in_the_pure_crystal": 300}, "6 THz": {"by_the_defects": 110, "by_their_mass_alone": 180, "by_their_bonds_alone": 1.7, "in_the_pure_crystal": 330}, "8 THz": {"by_the_defects": 32, "by_their_mass_alone": 38, "by_their_bonds_alone": 23, "in_the_pure_crystal": 370}, "12 THz": {"by_the_defects": 28, "by_their_mass_alone": 18, "by_their_bonds_alone": 15, "in_the_pure_crystal": 540}}}, "lowest_resonance": {"frequency_THz": 5.1}, "the_guest's_neighbours": [{"to": "6 O", "distance_Å": 2.13, "stretching_constant_eV_per_Å2": 1.7}], "Mg's_neighbours_in_the_pure_crystal": [{"to": "6 O", "distance_Å": 2.1, "stretching_constant_eV_per_Å2": 1.4}], "principal_stiffnesses_against_moving_that_atom_alone_eV_per_Å2": {"Zn": [10.1, 10.1, 10.1], "Mg in the pure crystal": [12.3, 12.3, 12.3]}}, "HSE06": {"mean_conductivity_at_300_K_W_per_m_K": {"pure": 51.2, "1e17 per cm³": 51.2, "1e18 per cm³": 51.1, "1e19 per cm³": 49.9, "1e20 per cm³": 43.4, "1e21 per cm³": 26.3}, "defects_per_cm3_that_lower_it_by": {"a tenth": 5.3e+19, "half": "over 1e21"}, "with_1e20_defects_per_cm3": {"fall_at_300_K_percent": 15, "added_thermal_resistivity_at_300_K_m_K_per_kW": 3.5, "conductivity_at_300_K_with_part_of_the_scattering_W_per_m_K": {"the change of mass alone": 43.5, "the change of the bonds alone": 50.0}, "other_conductivities_W_per_m_K": {"at 200 K": {"pure": 83.3, "with_defects": 63.7}, "at 400 K": {"pure": 36.7, "with_defects": 32.5}, "at 600 K": {"pure": 22.6, "with_defects": 20.9}, "with boundaries that limit free paths to 20 nm, at 300 K": {"pure": 19.8, "with_defects": 18.4}, "with boundaries that limit free paths to 100 nm, at 300 K": {"pure": 33.2, "with_defects": 28.8}, "with boundaries that limit free paths to 1000 nm, at 300 K": {"pure": 44.8, "with_defects": 37.6}}, "below_which_half_of_the_heat_is_carried_by_relaxation_times_at_300_K": {"frequency_THz": {"pure": 6.8}, "free_path_nm": {"pure": 34}}, "mean_scattering_rates_of_phonons_at_300_K_per_ns": {"2 THz": {"by_the_defects": 0.38, "by_their_mass_alone": 0.32, "by_their_bonds_alone": 0.016, "in_the_pure_crystal": 53}, "3 THz": {"by_the_defects": 3.3, "by_their_mass_alone": 2.4, "by_their_bonds_alone": 0.079, "in_the_pure_crystal": 130}, "4 THz": {"by_the_defects": 30, "by_their_mass_alone": 14, "by_their_bonds_alone": 0.24, "in_the_pure_crystal": 290}, "6 THz": {"by_the_defects": 110, "by_their_mass_alone": 170, "by_their_bonds_alone": 1.5, "in_the_pure_crystal": 330}, "8 THz": {"by_the_defects": 31, "by_their_mass_alone": 37, "by_their_bonds_alone": 23, "in_the_pure_crystal": 370}, "12 THz": {"by_the_defects": 27, "by_their_mass_alone": 19, "by_their_bonds_alone": 14, "in_the_pure_crystal": 540}}}, "lowest_resonance": {"frequency_THz": 5.1}, "the_guest's_neighbours": [{"to": "6 O", "distance_Å": 2.13, "stretching_constant_eV_per_Å2": 1.5}], "Mg's_neighbours_in_the_pure_crystal": [{"to": "6 O", "distance_Å": 2.1, "stretching_constant_eV_per_Å2": 1.3}], "principal_stiffnesses_against_moving_that_atom_alone_eV_per_Å2": {"Zn": [10.1, 10.1, 10.1], "Mg in the pure crystal": [12.3, 12.3, 12.3]}}, "PBEsol": {"mean_conductivity_at_300_K_W_per_m_K": {"pure": 50.5, "1e17 per cm³": 50.5, "1e18 per cm³": 50.4, "1e19 per cm³": 49.2, "1e20 per cm³": 42.6, "1e21 per cm³": 25.2}, "defects_per_cm3_that_lower_it_by": {"a tenth": 5.2e+19, "half": 9.9e+20}, "with_1e20_defects_per_cm3": {"fall_at_300_K_percent": 16, "added_thermal_resistivity_at_300_K_m_K_per_kW": 3.7, "conductivity_at_300_K_with_part_of_the_scattering_W_per_m_K": {"the change of mass alone": 42.7, "the change of the bonds alone": 48.8}, "other_conductivities_W_per_m_K": {"at 200 K": {"pure": 81.1, "with_defects": 61.8}, "at 400 K": {"pure": 36.2, "with_defects": 32.0}, "at 600 K": {"pure": 22.3, "with_defects": 20.5}, "with boundaries that limit free paths to 20 nm, at 300 K": {"pure": 20.0, "with_defects": 18.5}, "with boundaries that limit free paths to 100 nm, at 300 K": {"pure": 33.5, "with_defects": 29.0}, "with boundaries that limit free paths to 1000 nm, at 300 K": {"pure": 44.8, "with_defects": 37.5}}, "below_which_half_of_the_heat_is_carried_by_relaxation_times_at_300_K": {"frequency_THz": {"pure": 6.9}, "free_path_nm": {"pure": 30}}, "mean_scattering_rates_of_phonons_at_300_K_per_ns": {"2 THz": {"by_the_defects": 0.43, "by_their_mass_alone": 0.35, "by_their_bonds_alone": 0.023, "in_the_pure_crystal": 55}, "3 THz": {"by_the_defects": 4.1, "by_their_mass_alone": 2.6, "by_their_bonds_alone": 0.11, "in_the_pure_crystal": 150}, "4 THz": {"by_the_defects": 46, "by_their_mass_alone": 16, "by_their_bonds_alone": 0.36, "in_the_pure_crystal": 290}, "6 THz": {"by_the_defects": 84, "by_their_mass_alone": 160, "by_their_bonds_alone": 2.5, "in_the_pure_crystal": 310}, "8 THz": {"by_the_defects": 30, "by_their_mass_alone": 32, "by_their_bonds_alone": 32, "in_the_pure_crystal": 350}, "12 THz": {"by_the_defects": 28, "by_their_mass_alone": 18, "by_their_bonds_alone": 16, "in_the_pure_crystal": 550}}}, "lowest_resonance": {"frequency_THz": 4.9}, "the_guest's_neighbours": [{"to": "6 O", "distance_Å": 2.13, "stretching_constant_eV_per_Å2": 1.4}], "Mg's_neighbours_in_the_pure_crystal": [{"to": "6 O", "distance_Å": 2.1, "stretching_constant_eV_per_Å2": 1.3}], "principal_stiffnesses_against_moving_that_atom_alone_eV_per_Å2": {"Zn": [9.2, 9.2, 9.2], "Mg in the pure crystal": [11.8, 11.8, 11.8]}}}, "agreement": "At 300 K, 1e20 of these defects per cm³ lower the mean conductivity by 15% in r²SCAN, 15% in HSE06 and 16% in PBEsol. So the methods agree closely on the added resistivity, whose largest value is 1.04 times the smallest. Beside that of the Mg that it replaces, the guest's mean stiffness is 18% lower in r²SCAN, 18% lower in HSE06 and 22% lower in PBEsol. In every method the change of mass alone scatters more than that of the bonds. The lowest resonance is at 5.1 THz in r²SCAN, 5.1 THz in HSE06 and 4.9 THz in PBEsol.", "structure": {"host": {"cell_in_Å": {"r²SCAN": {"a": 4.193}, "HSE06": {"a": 4.197}, "PBEsol": {"a": 4.208}}, "sites_in_r²SCAN": [["Mg", "4a", 0.0, 0.0, 0.0], ["O", "4b", 0.5, 0.5, 0.5]], "starting_structure": "a measured one from the Crystallography Open Database"}, "the_guest's_place_in_r²SCAN_as_fractions_of_the_cell": [0.0, 0.0, 0.0], "nearby_atoms_in_r²SCAN_in_Å_from_the_guest_with_x_along_a_and_y_in_the_plane_of_a_and_b": [["Zn", 0.0, 0.0, 0.0], ["O", 0.0, 0.0, 2.13], ["O", 0.0, 2.13, 0.0], ["O", -2.13, 0.0, 0.0], ["O", 2.13, 0.0, 0.0], ["O", 0.0, -2.13, 0.0], ["O", 0.0, 0.0, -2.13], ["Mg", -2.1, -2.1, 0.0], ["Mg", -2.1, 0.0, -2.1], ["Mg", 0.0, 2.1, -2.1], ["Mg", 2.1, 0.0, 2.1], ["Mg", 0.0, -2.1, 2.1], ["Mg", 2.1, -2.1, 0.0], ["Mg", 0.0, -2.1, -2.1], ["Mg", 2.1, 0.0, -2.1], ["Mg", -2.1, 2.1, 0.0], ["Mg", -2.1, 0.0, 2.1], ["Mg", 2.1, 2.1, 0.0], ["Mg", 0.0, 2.1, 2.1]]}, "notes": {"on all the methods": ["These values are for this defect alone, spread at random, with no clusters or precipitates. The higher concentrations may be far more than the crystal can dissolve.", "Spin–orbit coupling is left out.", "In r²SCAN, the added resistivity at 1e20 per cm³ changes by 0.75% without the finest mesh of wavevectors, by relaxation times, and by 0.31% if the second neighbours' own force constants come from the strain alone.", "The pure crystal's own force constants and scattering rates were calculated once beforehand, in 138 core-hours, which the runs below leave out."]}, "run_times": ["r²SCAN relaxation in VASP, 2 runs (64 to 216 atoms): 424 to 1,393 s each on 32 vCPUs (AMD EPYC).", "r²SCAN relaxation in VASP (64 atoms): 139 s on 16 vCPUs (AMD EPYC).", "r²SCAN force constants in VASP (64 atoms): 397 s on 16 vCPUs (AMD EPYC).", "the change in the force constants, and the supercell's stability, 4 runs: 2 s each on 4 vCPUs (AMD EPYC).", "r²SCAN force constants in VASP (216 atoms): 1,884 s on 32 vCPUs (AMD EPYC).", "the T-matrix, and the Boltzmann equation in phono3py, 3 runs: 369 to 470 s each on 16 vCPUs (AMD EPYC).", "the scattering's phase shifts, for any resonances, 3 runs: 49 to 69 s each on 16 vCPUs (AMD EPYC).", "HSE06 relaxation in VASP (64 atoms): 170 s on 16 vCPUs (AMD EPYC).", "HSE06 force constants in VASP (64 atoms): 899 s on 16 vCPUs (Intel Xeon).", "PBEsol relaxation in VASP (64 atoms): 40 s on 16 vCPUs (Intel Xeon).", "PBEsol force constants in VASP (64 atoms): 121 s on 16 vCPUs (Intel Xeon)."]}